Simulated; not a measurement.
{"property": "formation energy and charge levels of a defect in a 2D semiconductor or insulator", "host": "monolayer WS₂ (2H) under 4% biaxial tension", "formula": "WS2", "defect": "Se on a site of S", "symbol": "Se_S", "series": ["Atoms on a site of S, in monolayer WS₂ under 4% biaxial tension, with what is put in changing", "Se_S in monolayer WS₂, with the biaxial strain changing"], "method": "Plane-wave PAW DFT in our DFT code, on a free-standing monolayer that repeats only in its plane, with no symmetry and no vibrations. r²SCAN+rVV10 made 48 rough relaxations in a cell of 48 sites at one k-point, from different sites, remade bonds, random moves and net spins, and from the lowest neutral shapes among 120 relaxations in a learned potential. The search had no starts from the learned potential PET-MAD. In 3,051 other cases its starts gave a neutral form over 0.1 eV (4% of a typical gap) below the other first starts' in 1.0%, and such a form of another defect in 2.4%. That test covered only neutral states. r²SCAN+rVV10 relaxed the lowest few at each charge in the main cell of 108 sites at Γ, and HSE06, which has no dispersion here, relaxed the lowest few of those, and each charge's shape at the next. r²SCAN+rVV10 also tried HSE06's lowest. rev-vdW-DF2 relaxed only r²SCAN+rVV10's lowest, or failing that HSE06's. Each of these three functionals has its own lattice, which is strained and held. Forces were brought under 0.025 eV/Å. The charges from −2 to +2 were tried. The screened hybrid is a single point on HSE06's structure. It is r²SCAN with a share of exact exchange that follows the sheet's calculated screening, from 6% at short range to 100% at long range. Spin–orbit coupling is only in the values that name it, which are single points with any moment along the normal. Each listed charge's lowest state in the main cell was tested by our DFT code's search for lower electronic states. A charged cell is corrected to a lone defect by our own form of the dielectric-slab correction (after Komsa and others, Phys. Rev. X 4, 031044), with r²SCAN+rVV10's static polarisabilities and the far atoms' potentials.", "lab_check_and_known_error": "This kind missed its lab check for levels, sites and ionisation energies, and passed it for the type of doping. The levels were measured by tunnelling in Mo and W dichalcogenides on substrates, while these sheets are free, and are themselves uncertain by 0.1 to 0.35 eV. With spin–orbit shifts added, HSE06's one-electron levels missed 21 measured depths by 0.30 eV on average (14% of the gap, against a mark of 10%), mostly by being shallower, and ordered 87% of clearly different pairs rightly. Its charge transition levels missed 12 by 0.29 eV (15%), the screened hybrid's by 0.27 (14%), and both ordered only 55% rightly. HSE06 had the measured type of doping in 24 of 26 cases, and the site, shape or spin in 10 of 14, some of them measured on thicker crystals, and two hosts' ionisation energies missed by 3% on average. Before doubtful measurements were set aside those were 25 of 29, 10 of 15 and, for three hosts, 6%. No formation energy was checked against a measurement. In r²SCAN+rVV10, and mostly in Mo and W dichalcogenides, a cell about twice as large moved formation energies and levels by 0.02 eV on average (under 1% of the mean energy or gap), though a shallow carrier's can move by 0.2. In that functional VASP repeated 49 formation energies to 0.02 eV on average (0.7% of their mean size), and 99 levels to under 0.01 eV (0.3% of the gap). In 59 cases from across this kind, a search with three times the starts found an HSE06 state that was over 0.1 eV lower (4% of a typical gap) at 10 of 195 charges, by up to 0.85 eV, though at none in a Mo or W dichalcogenide.", "definitions": "A defect counts as named while its guests stay near their sites and no other atom leaves its own by most of a bond. Other defects of the same atoms, such as swaps, weren't searched in full. Charge transition levels are thermodynamic, between the lowest shapes and spins found at each charge, and include the weakly screened energy of charging a sheet in vacuum. Of the band gaps, only the screened hybrid's and G₀W₀'s have that energy too, so a level just beyond another method's edge (a negative depth) can be inside a free sheet's gap. The screened hybrid's depths can be a few tenths of an eV too large, as its gap is mostly wider than G₀W₀'s and lacks spin–orbit coupling. A substrate or a dielectric would narrow the gap, and make donors and acceptors shallower. A carrier spreads over the cell if its mean weight on the outer half of the atoms is over 60% of that on all. A charge that is only such a carrier isn't counted, and a method that doesn't hold a charge has no value for its levels. A defect that is positive at mid-gap acts as a donor, and one that is negative as an acceptor, while a neutral one may still be a deep trap. There two charges are given where a level lies within 0.1 eV, and a neutral defect's spread carrier counts as given up. The screening length is 2π times the in-plane polarisability. One-electron levels are Kohn–Sham eigenvalues above that method's valence band, aligned by the far atoms with no charge correction. They're among the ten bands on either side of the last filled one, less those that spread over the cell. Without spin or spin–orbit coupling each holds two electrons. HSE06's solid reservoirs have r²SCAN+rVV10's cells, which are scaled to its own minimum unless they hold layers, chains or molecules. In a limit that is rich in one of the host's elements, the monolayer sets the other's, and no further compound is considered. A method in which the monolayer is unstable against its elements has no such limits. Heights count from the bent sheet, and nearest atoms are in Å from the defect's middle, with z along the normal. Moments are Hirshfeld's. A small v is a vacancy.", "notes": ["At the charge +2, r²SCAN+rVV10 didn't hold a further hole at the defect.", "At the charge +1, r²SCAN+rVV10 didn't hold a further hole at the defect.", "At the charge -1, r²SCAN+rVV10 didn't hold a further electron at the defect.", "At the charge -2, r²SCAN+rVV10 didn't hold a further electron at the defect."], "host_values": {"lattice_constants_Å": {"HSE06": [3.285], "r²SCAN+rVV10": [3.297], "rev-vdW-DF2": [3.3]}, "bonds_in_HSE06_Å": {"W–S": [2.43]}, "band_gap_eV": {"HSE06": 1.38, "screened hybrid": 1.91, "r²SCAN+rVV10": 1.02, "rev-vdW-DF2": 1.01, "r²SCAN+rVV10 with spin–orbit coupling": 0.99}, "valence_band_from_the_vacuum_eV": {"HSE06": -5.89, "screened hybrid": -6.17, "r²SCAN+rVV10": -5.69, "rev-vdW-DF2": -5.74, "r²SCAN+rVV10 with spin–orbit coupling": -5.67}, "static_screening_length_in_r²SCAN+rVV10_Å": 41.2, "formation_energy_eV_per_formula_unit": {"HSE06": -2.58, "r²SCAN+rVV10": -2.39, "rev-vdW-DF2": -2.34}}, "formation_energy_when_neutral_eV": {"from solid Se (P3_121) and α-S": {"HSE06": 0.24, "r²SCAN+rVV10": 0.31, "rev-vdW-DF2": 0.36}, "on the two limits": "They are lower bounds, since a guest's own compounds with the host's elements may form first, which can raise them by several eV.", "W-rich, with Se from solid Se (P3_121)": {"HSE06": -1.05, "r²SCAN+rVV10": -0.89, "rev-vdW-DF2": -0.82}, "S-rich, with Se from solid Se (P3_121)": {"HSE06": 0.24, "r²SCAN+rVV10": 0.31, "rev-vdW-DF2": 0.36}}, "charge_with_the_Fermi_level_at_mid_gap": {"HSE06": "0", "screened hybrid": "0", "r²SCAN+rVV10": "0", "rev-vdW-DF2": "0"}, "charges_stable_within_the_gap": {"HSE06": [0], "screened hybrid": [0]}, "charge_transition_levels": [], "agreement_of_the_methods": "HSE06, r²SCAN+rVV10 and rev-vdW-DF2 agree on the sign of the formation energy from the elements, and span 0.12 eV, or 33% of the largest. HSE06, screened hybrid, r²SCAN+rVV10 and rev-vdW-DF2 agree on its charge at mid-gap.", "states": [{"charge": 0, "method": "HSE06", "net_spin_μB": 0, "structure": "One Se lies 0.16 Å outwards from a site of S, with 3 W at 2.55 Å.", "Bader_charges_e": ["Se -0.55"], "one_electron_levels_in_the_gap_eV": {"HSE06": [], "r²SCAN+rVV10 with spin–orbit coupling": []}, "nearest_atoms": ["Se 0.00 0.00 1.70", "W 0.00 -1.92 0.03", "W 1.67 0.96 0.03", "W -1.67 0.96 0.03", "S 0.00 0.00 -1.45", "S -1.65 2.87 1.53", "S 1.65 -2.87 1.53", "S 3.31 0.00 1.53", "S 1.65 2.87 1.53", "S -3.31 0.00 1.53", "S -1.66 -2.87 1.53"]}], "run_times": ["r²SCAN+rVV10 single point in our DFT code (48 atoms): 14 s on 4 vCPUs (AMD EPYC).", "r²SCAN+rVV10 rough relaxations of the search, up to eight in turn, in our DFT code, 14 runs (48 atoms): 18 to 518 s each on 4 vCPUs (AMD EPYC, AMD EPYC 9755).", "relaxations with a learned potential, and not DFT (48 atoms): 5 s on one shared H100.", "r²SCAN+rVV10 single point in our DFT code, 3 runs (108 atoms): 31 to 62 s each on 16 vCPUs (AMD EPYC, AMD EPYC 9755, Intel Xeon).", "r²SCAN+rVV10 relaxation in our DFT code, 7 runs (108 atoms): 75 to 371 s each on 16 vCPUs (AMD EPYC 9755, Intel Xeon 6975P-C).", "HSE06 single point in our DFT code (108 atoms): 100 s on 16 vCPUs (AMD EPYC).", "HSE06 relaxation in our DFT code (108 atoms): 16 s on one H100.", "HSE06 search for a lower electronic state in our DFT code (108 atoms): 39 s on one H100.", "r²SCAN+rVV10 search for a lower electronic state in our DFT code (108 atoms): 499 s on 16 vCPUs (AMD EPYC 9755).", "screened hybrid single point in our DFT code (108 atoms): 735 s on 16 vCPUs (AMD EPYC).", "screened hybrid single point with a search for a lower electronic state in our DFT code (108 atoms): 42 s on one H100.", "rev-vdW-DF2 single point in our DFT code (108 atoms): 43 s on 16 vCPUs (Intel Xeon).", "rev-vdW-DF2 relaxation with a search for a lower electronic state in our DFT code (108 atoms): 102 s on 16 vCPUs (AMD EPYC 9755).", "r²SCAN+rVV10 spin–orbit single point in our DFT code (108 atoms): 14 s on one H100.", "r²SCAN+rVV10 spin–orbit single point with a search for a lower electronic state in our DFT code (108 atoms): 16 s on one H100."]}